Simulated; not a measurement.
{"subject": "Diffusion of the N interstitial along the Σ7 (321)[-111] symmetric tilt boundary of TiN (rock salt)", "series": ["Interstitials diffusing along the Σ7 (321)[-111] symmetric tilt boundary of TiN (rock salt), in which the moving element changes", "Diffusion of the N interstitial along grain boundaries of TiN (rock salt), in which the boundary changes"], "method": "Plane-wave PAW r²SCAN, at a cutoff of 510 eV, with no spin–orbit coupling, zero-point energy, tunnelling or entropy. The periodic cell has 264 sites and one defect, 9.5 Å from its images. Its size is fixed, as are the atoms at its second boundary, 12.9 Å away. The perfect crystal's cell has 128 sites, and meshes that are about as dense. A learned potential proposed the defect's forms and the hops between them, some of several atoms at once, within about 4.5 Å of the boundary. An optimiser of ours then relaxed on r²SCAN's forces the forms that might be lowest, and the forms and saddles of the lowest routes, aiming at 0.03 eV/Å, on 4 k-points and with a Gaussian smearing of 0.25 eV. Those runs had no spin. Hops in which atoms pass from site to site in a ring round the cell were left out. Each relaxed hop was traced from end to end, in steps that move no atom by more than about 1 Å, so a short one may have no points but its ends and its top. No frequencies were calculated. Each energy is a single point on 22 k-points, with a search for lower electronic states, extrapolated from a smearing of 0.15 eV. There the program solves a few k-points and interpolates to the rest, and the search's trials take a coarser mesh. The other methods are such single points on r²SCAN's deciding structures, on 22 k-points, scaled to their own volume of TiN: PBEsol (480 eV, lengths × 0.9931) and RPBE (480 eV, lengths × 1.01). Lengths, charges and moments are r²SCAN's. A route is a chain of hops that carries the defect on without end, at least partly along the named direction, and its migration barrier is its highest point over that defect's lowest form. Of the host's atoms only N was sent from site to site, so forms and routes with antisites weren't sought, though any that turned up count. They could raise or lower the barrier. The clean boundary has the crystal's composition, and a strongly bound defect may mean that a real one doesn't. Each migration barrier counts from the lowest state in its own cell, so where the boundary binds the mover it can have a higher one than the crystal and still carry more.", "known_errors": "In random cases without a gap, a second search, twice as hard and on another potential, changed the easiest direction's value by 0.03 eV on average (2% of the mean value), and by over 0.1 eV in 4 of 32, and the other direction's by 0.02 eV on average (1% of the mean value), and by over 0.1 eV in 3 of 32. In tests, mostly of metals' grain boundaries, a new search in a cell of about twice the area changed the easiest direction's value by 0.15 eV on average (8% of the mean value), and by over 0.1 eV in 7 of 12, and the other direction's by 0.13 eV on average (6% of the mean value), and by over 0.1 eV in 3 of 11. One ordered boundary or interface at 0 K isn't a real one, which is more disordered and has many routes.", "lab_check": "Too few measurements could be compared to pass or fail our migration barriers in conducting compounds. The mean error of r²SCAN was 1.56 eV for 3 loosely measured activation energies of guests in films of TiN (205% of their size, with all of ours too high). Such measurements disagree widely, and a film may have open gaps between its grains.", "clean_boundary": {"method": "r²SCAN", "crystal": "rock salt", "sigma": 7, "disorientation_deg": 38.21, "energy_J_m2": 2.45, "excess_volume_A": 0.44, "work_of_separation_J_m2": 2.92, "roomiest_hole_radius_A": 1.97, "roomiest_hole_radius_in_the_bulk_A": 1.83, "repeat_in_coincidence_cells": 1, "found_by": "A search of 1,508 trials on interatomic potentials, ranked by the learned PET-MAD, varied the grains' slide, the boundary's number of atoms and its repeat, at the crystal's composition. r²SCAN relaxed the lowest candidates, and this is the lowest of those that ended soundly, or the simplest that ties with it. Another form lies within 3% of its energy."}, "in_the_perfect_crystal": [{"defect": "the N interstitial", "searched": {"PET-MAD": {"starts": 35, "forms": 3, "paths": 204}, "r²SCAN": {"forms": 3, "paths": 4, "further_tops_looked_at": 3}}, "forms": [{"form": "A", "N_atom_farthest_off_a_site": {"neighbours_A": {"N": [1.34]}, "next_atom_beyond_those_A": 1.93, "Voronoi_volume_A3": 7.8, "from_the_nearest_N_site_A": 0.67, "Bader_charge_e": -1.05}, "over_the_lowest_form_eV": {"r²SCAN": 0.0}}, {"form": "B", "N_atom_farthest_off_a_site": {"neighbours_A": {"N": [1.34]}, "next_atom_beyond_those_A": 1.93, "Voronoi_volume_A3": 7.8, "from_the_nearest_N_site_A": 0.67, "Bader_charge_e": -1.05}, "over_the_lowest_form_eV": {"r²SCAN": 0.0}}, {"form": "C", "N_atom_farthest_off_a_site": {"neighbours_A": {"Ti": [1.86, 1.86, 1.86, 1.87], "N": [2.14, 2.14, 2.14, 2.14]}, "next_atom_beyond_those_A": 3.5, "Voronoi_volume_A3": 6.8, "from_the_nearest_N_site_A": 1.83, "Bader_charge_e": -1.23}, "host_atoms_well_off_their_sites": 1, "over_the_lowest_form_eV": {"r²SCAN": 0.64}}], "main_hops": [{"hop": 1, "between_forms": ["B", "C"], "atoms_that_move_A": [["N", 1.34]], "N_at_the_top": {"neighbours_A": {"N": [1.69, 2.25, 2.25, 2.25], "Ti": [1.87, 1.87, 1.87, 2.16]}, "next_atom_beyond_those_A": 3.2, "Voronoi_volume_A3": 6.9, "Bader_charge_e": -1.08}, "top_over_its_two_ends_eV": {"r²SCAN": [1.24, 0.6]}, "top_over_the_lowest_form_eV": {"r²SCAN": 1.24}}], "lowest_route_in_any_direction": {"hops_in_a_repeat": 2, "repeat_A": 3.0, "highest_hop": 1, "migration_barrier_eV": {"r²SCAN": 1.24, "PBEsol": 1.22, "RPBE": 1.18}}}], "at_the_boundary": [{"defect": "the N interstitial", "searched": {"PET-MAD": {"starts": 213, "forms": 102, "paths": 840}, "r²SCAN": {"forms": 14, "paths": 5, "further_tops_looked_at": 9}}, "forms": [{"form": "A", "N_atom_farthest_off_a_site": {"height_A": 0.1, "neighbours_A": {"Ti": [1.86, 1.9, 1.96, 2.04]}, "next_atom_beyond_those_A": 2.42, "Voronoi_volume_A3": 9.5, "from_the_nearest_N_site_A": 2.2, "Bader_charge_e": -1.5}, "host_atoms_well_off_their_sites": 1, "over_the_lowest_form_eV": {"r²SCAN": 0.0}}, {"form": "B", "N_atom_farthest_off_a_site": {"height_A": 0.01, "neighbours_A": {"Ti": [1.86, 1.92, 1.92, 2.0]}, "next_atom_beyond_those_A": 2.49, "Voronoi_volume_A3": 9.2, "from_the_nearest_N_site_A": 2.3, "Bader_charge_e": -1.45}, "host_atoms_well_off_their_sites": 1, "over_the_lowest_form_eV": {"r²SCAN": 0.12}}, {"form": "C", "N_atom_farthest_off_a_site": {"height_A": 0.01, "neighbours_A": {"Ti": [1.87, 1.92, 1.92, 2.0]}, "next_atom_beyond_those_A": 2.5, "Voronoi_volume_A3": 9.2, "from_the_nearest_N_site_A": 2.31, "Bader_charge_e": -1.45}, "host_atoms_well_off_their_sites": 1, "over_the_lowest_form_eV": {"r²SCAN": 0.2}}, {"form": "D", "N_atom_farthest_off_a_site": {"height_A": 0.04, "neighbours_A": {"Ti": [1.87, 1.91, 1.93, 2.0]}, "next_atom_beyond_those_A": 2.51, "Voronoi_volume_A3": 9.2, "from_the_nearest_N_site_A": 2.35, "Bader_charge_e": -1.45}, "host_atoms_well_off_their_sites": 1, "over_the_lowest_form_eV": {"r²SCAN": 0.23}}, {"form": "E", "N_atom_farthest_off_a_site": {"height_A": 0.04, "neighbours_A": {"Ti": [1.87, 1.91, 1.93, 1.99]}, "next_atom_beyond_those_A": 2.52, "Voronoi_volume_A3": 9.2, "from_the_nearest_N_site_A": 2.35, "Bader_charge_e": -1.45}, "host_atoms_well_off_their_sites": 1, "over_the_lowest_form_eV": {"r²SCAN": 0.26}}, {"form": "F", "N_atom_farthest_off_a_site": {"height_A": 0.66, "neighbours_A": {"N": [1.4]}, "next_atom_beyond_those_A": 2.05, "Voronoi_volume_A3": 9.1, "from_the_nearest_N_site_A": 0.99, "Bader_charge_e": -1.12}, "host_atoms_well_off_their_sites": 1, "over_the_lowest_form_eV": {"r²SCAN": 0.33}}, {"form": "G", "N_atom_farthest_off_a_site": {"height_A": 0.15, "neighbours_A": {"Ti": [1.85, 1.88, 1.95, 2.01]}, "next_atom_beyond_those_A": 2.45, "Voronoi_volume_A3": 9.4, "from_the_nearest_N_site_A": 2.27, "Bader_charge_e": -1.49}, "host_atoms_well_off_their_sites": 1, "over_the_lowest_form_eV": {"r²SCAN": 0.38}}, {"form": "H", "N_atom_farthest_off_a_site": {"height_A": 0.13, "neighbours_A": {"Ti": [1.83, 1.89, 1.94, 1.98]}, "next_atom_beyond_those_A": 2.51, "Voronoi_volume_A3": 9.3, "from_the_nearest_N_site_A": 2.31, "Bader_charge_e": -1.47}, "host_atoms_well_off_their_sites": 1, "over_the_lowest_form_eV": {"r²SCAN": 0.45}}, {"form": "I", "N_atom_farthest_off_a_site": {"height_A": 0.14, "neighbours_A": {"Ti": [1.85, 1.91, 1.96, 2.01]}, "next_atom_beyond_those_A": 2.43, "Voronoi_volume_A3": 10.0, "from_the_nearest_N_site_A": 2.22, "Bader_charge_e": -1.51}, "host_atoms_well_off_their_sites": 2, "over_the_lowest_form_eV": {"r²SCAN": 2.11}}], "main_hops": [{"hop": 1, "between_forms": ["F", "B"], "atoms_that_move_A": [["N", 2.89]], "N_at_the_top": {"height_A": 0.04, "neighbours_A": {"N": [1.76], "Ti": [1.94, 1.97, 2.09, 2.12]}, "next_atom_beyond_those_A": 2.41, "Voronoi_volume_A3": 8.6, "Bader_charge_e": -1.28, "moment_muB": -0.0}, "top_over_its_two_ends_eV": {"r²SCAN": [2.3, 2.51]}, "top_over_the_lowest_form_eV": {"r²SCAN": 2.63}}, {"hop": 2, "between_forms": ["I", "F"], "atoms_that_move_A": [["N", 2.44]], "N_at_the_top": {"height_A": 0.73, "neighbours_A": {"Ti": [1.88, 1.91, 2.07, 2.2], "N": [2.3]}, "next_atom_beyond_those_A": 2.51, "Voronoi_volume_A3": 10.7, "Bader_charge_e": -1.54}, "top_over_its_two_ends_eV": {"r²SCAN": [0.64, 2.43]}, "top_over_the_lowest_form_eV": {"r²SCAN": 2.76}}, {"hop": 3, "between_forms": ["B", "I"], "atoms_that_move_A": [["N", 2.92]], "N_at_the_top": {"height_A": 1.11, "neighbours_A": {"Ti": [1.84, 1.89, 1.91]}, "next_atom_beyond_those_A": 2.23, "Voronoi_volume_A3": 10.2, "Bader_charge_e": -1.46, "moment_muB": 0.0}, "top_over_its_two_ends_eV": {"r²SCAN": [3.25, 1.25]}, "top_over_the_lowest_form_eV": {"r²SCAN": 3.36}}], "lowest_route_along_[-111]": {"hops_in_a_repeat": 3, "repeat_A": {"[-111]": 4.89, "[1-45]": 4.57}, "highest_hop": 3, "migration_barrier_eV": {"r²SCAN": 3.36, "PBEsol": 3.31, "RPBE": 3.09}}, "lowest_route_along_[1-45]": {"hops_in_a_repeat": 3, "repeat_A": {"[-111]": 4.89, "[1-45]": 4.57}, "highest_hop": 3, "migration_barrier_eV": {"r²SCAN": 3.36, "PBEsol": 3.31, "RPBE": 3.09}}}], "result": {"in the perfect crystal": {"migration_barrier_eV": {"r²SCAN": 1.24, "PBEsol": 1.22, "RPBE": 1.18}}, "along [-111]": {"migration_barrier_eV": {"r²SCAN": 3.36, "PBEsol": 3.31, "RPBE": 3.09}}, "along [1-45]": {"migration_barrier_eV": {"r²SCAN": 3.36, "PBEsol": 3.31, "RPBE": 3.09}}, "segregation_energy_eV_negative_if_bound": {"r²SCAN": -4.94, "PBEsol": -4.48, "RPBE": -4.68}, "easiest_top_over_the_lowest_state_in_the_perfect_crystal_eV": {"r²SCAN": -1.57, "PBEsol": -1.16, "RPBE": -1.59}, "easiest_direction_less_the_perfect_crystal_eV": {"r²SCAN": 2.13, "PBEsol": 2.09, "RPBE": 1.92}, "agreement": "The methods agree on the sign. In r²SCAN, PBEsol and RPBE the migration barrier is higher along the boundary. They span 0.21 eV, or 10% of the largest.", "with_the_segregation_energy_counted": {"about": "That difference plus the segregation energy is the change in the activation energy of the flux that this defect carries, while it's dilute and in equilibrium with the perfect crystal. A strongly bound one soon fills its sites, and then gains less. Another defect may carry more.", "easiest_direction_less_the_perfect_crystal_eV": {"r²SCAN": -2.81, "PBEsol": -2.38, "RPBE": -2.76}, "agreement": "The methods agree on the sign. In r²SCAN, PBEsol and RPBE that flux has a lower activation energy along the boundary. They span 0.43 eV, or 15% of the largest."}, "log10_rates": {"about": "The common logarithm of (kT/h) exp(−E/kT), per second, with that migration barrier as E. The prefactor is assumed, and entropies and correlation are left out, so it may be off by a few powers of ten. It's for a defect that is already there.", "at_100_C": {"easiest direction": {"r²SCAN": -32.5, "PBEsol": -31.8, "RPBE": -28.8, "spread": 3.7}, "perfect crystal": {"r²SCAN": -3.9, "PBEsol": -3.6, "RPBE": -3.0, "spread": 0.9}}, "at_400_C": {"easiest direction": {"r²SCAN": -12.0, "PBEsol": -11.6, "RPBE": -10.0, "spread": 2.0}, "perfect crystal": {"r²SCAN": 3.9, "PBEsol": 4.0, "RPBE": 4.3, "spread": 0.4}}}}, "structures": {"of": "the N interstitial, at the boundary, relaxed in r²SCAN", "cell_A": [[9.7738, -4.5713, 0.0], [2.4435, 9.1426, 0.0], [0.0, 0.0, 25.7566]], "boundary_at_z_A": 12.88, "symbols": "Ti Ti Ti Ti Ti Ti Ti Ti Ti Ti Ti Ti Ti Ti Ti Ti Ti Ti N N N N N N N N N N N N N N N N N N Ti Ti Ti Ti Ti Ti Ti Ti Ti Ti Ti Ti Ti Ti Ti Ti Ti Ti Ti Ti Ti Ti Ti Ti Ti Ti Ti Ti Ti Ti Ti Ti Ti Ti Ti Ti Ti Ti Ti Ti Ti Ti Ti Ti Ti Ti Ti Ti Ti Ti Ti Ti Ti Ti Ti Ti Ti Ti Ti Ti Ti Ti Ti Ti Ti Ti Ti Ti Ti Ti Ti Ti Ti Ti Ti Ti Ti Ti Ti Ti Ti Ti Ti Ti Ti Ti Ti Ti Ti Ti Ti Ti Ti Ti Ti Ti Ti Ti Ti Ti Ti Ti Ti Ti Ti Ti Ti Ti Ti Ti Ti Ti Ti Ti N N N N N N N N N N N N N N N N N N N N N N N N N N N N N N N N N N N N N N N N N N N N N N N N N N N N N N N N N N N N N N N N N N N N N N N N N N N N N N N N N N N N N N N N N N N N N N N N N N N N N N N N N N N N N N N N N N N", "lowest_form_A": [[2.5, 2.85, 1.23], [0.11, 4.41, 1.47], [0.14, 4.35, 24.16], [2.49, 2.67, 24.47], [2.75, 5.68, 25.68], [2.63, 8.56, 25.68], [9.83, 2.85, 1.23], [7.44, 4.41, 1.47], [7.47, 4.35, 24.16], [9.82, 2.67, 24.47], [10.08, 5.68, 25.68], [9.96, 8.56, 25.68], [7.38, 7.42, 1.23], [5.0, 8.98, 1.47], [5.02, 8.92, 24.16], [7.38, 7.24, 24.47], [7.64, 10.25, 25.68], [7.51, 13.14, 25.68], [-1.25, 2.78, 1.19], [3.69, 4.46, 1.52], [3.72, 4.38, 24.13], [-1.21, 2.72, 24.5], [-1.03, 5.62, 25.43], [1.4, 4.03, 25.71], [6.08, 2.78, 1.19], [11.02, 4.46, 1.52], [11.05, 4.38, 24.13], [6.12, 2.72, 24.5], [6.3, 5.62, 25.43], [8.72, 4.03, 25.71], [3.64, 7.35, 1.19], [8.58, 9.03, 1.52], [8.61, 8.95, 24.13], [3.68, 7.29, 24.5], [3.85, 10.19, 25.43], [6.28, 8.6, 25.71], [-0.12, 1.54, 2.19], [2.42, 7.72, 2.74], [2.38, 4.84, 3.23], [-0.07, 6.43, 3.88], [-0.02, 3.52, 4.36], [-0.04, 0.56, 4.98], [2.43, 6.76, 5.53], [2.42, 3.84, 6.08], [-0.05, 5.48, 6.68], [-0.04, 2.55, 7.2], [2.38, 8.75, 7.78], [2.38, 5.84, 8.35], [2.43, 2.92, 8.87], [-0.04, 4.48, 9.53], [-0.03, 1.59, 9.99], [2.38, 7.77, 10.68], [2.33, 4.89, 11.25], [-0.02, 6.51, 11.6], [-0.34, 3.47, 12.79], [-0.16, 0.6, 12.78], [-0.09, 6.23, 14.16], [2.3, 4.64, 14.27], [2.57, 7.55, 15.1], [-0.0, 1.36, 15.67], [0.06, 4.25, 16.15], [2.52, 2.66, 16.79], [2.46, 5.58, 17.29], [2.48, 8.55, 17.9], [0.02, 2.37, 18.46], [0.02, 5.3, 19.02], [2.49, 3.67, 19.61], [2.48, 6.6, 20.11], [0.04, 0.41, 20.72], [0.06, 3.34, 21.29], [0.02, 6.28, 21.8], [2.48, 4.72, 22.46], [2.48, 7.61, 22.92], [0.02, 1.44, 23.62], [7.22, 1.54, 2.19], [9.75, 7.72, 2.74], [9.71, 4.84, 3.23], [7.26, 6.43, 3.87], [7.31, 3.52, 4.36], [7.29, 0.56, 4.98], [9.76, 6.76, 5.53], [9.75, 3.84, 6.09], [7.28, 5.48, 6.67], [7.3, 2.55, 7.18], [9.72, 8.77, 7.79], [9.73, 5.84, 8.35], [9.72, 2.91, 8.93], [7.29, 4.51, 9.48], [7.29, 1.59, 9.99], [9.79, 7.78, 10.68], [9.69, 4.91, 11.23], [7.34, 6.62, 11.6], [7.23, 3.6, 12.25], [7.15, 0.65, 12.8], [7.2, 6.09, 14.2], [9.66, 4.68, 14.33], [9.89, 7.56, 15.13], [7.33, 1.36, 15.65], [7.4, 4.23, 16.19], [9.84, 2.68, 16.8], [9.82, 5.58, 17.3], [9.82, 8.56, 17.92], [7.35, 2.36, 18.46], [7.35, 5.28, 19.03], [9.82, 3.67, 19.6], [9.81, 6.6, 20.13], [7.38, 0.41, 20.72], [7.39, 3.34, 21.29], [7.35, 6.28, 21.8], [9.82, 4.72, 22.46], [9.81, 7.61, 22.92], [7.36, 1.44, 23.62], [4.77, 6.11, 2.19], [7.31, 12.3, 2.74], [7.27, 9.41, 3.23], [4.82, 11.0, 3.87], [4.86, 8.09, 4.36], [4.85, 5.13, 4.98], [7.31, 11.34, 5.54], [7.32, 8.41, 6.08], [4.84, 10.05, 6.66], [4.85, 7.12, 7.18], [7.29, 13.33, 7.78], [7.28, 10.42, 8.34], [7.3, 7.49, 8.9], [4.8, 9.11, 9.45], [4.85, 6.1, 9.96], [7.26, 12.35, 10.72], [7.28, 9.53, 11.2], [4.84, 11.14, 11.57], [4.86, 8.11, 12.15], [4.72, 5.29, 12.83], [4.78, 10.73, 14.14], [7.15, 9.22, 14.3], [7.45, 12.1, 15.12], [4.85, 5.91, 15.71], [4.93, 8.81, 16.17], [7.4, 7.23, 16.82], [7.36, 10.14, 17.29], [7.36, 13.12, 17.93], [4.91, 6.93, 18.48], [4.9, 9.87, 19.03], [7.38, 8.24, 19.63], [7.37, 11.18, 20.11], [4.93, 4.98, 20.72], [4.94, 7.91, 21.3], [4.91, 10.85, 21.8], [7.37, 9.29, 22.46], [7.37, 12.18, 22.93], [4.91, 6.02, 23.62], [1.2, 6.08, 2.15], [1.18, 3.15, 2.71], [-1.24, 4.8, 3.25], [3.64, 6.43, 3.84], [3.62, 3.5, 4.4], [1.18, 5.14, 4.97], [1.18, 2.21, 5.53], [-1.26, 3.84, 6.09], [3.62, 5.48, 6.67], [1.17, 7.12, 7.22], [1.18, 4.19, 7.79], [1.18, 1.26, 8.32], [-1.27, 2.9, 8.91], [3.61, 4.51, 9.49], [1.17, 6.16, 10.02], [1.17, 3.23, 10.6], [-1.27, 4.84, 11.22], [3.63, 6.49, 11.58], [1.03, 5.13, 12.81], [3.58, 6.15, 14.18], [-1.27, 4.62, 14.4], [1.25, 3.0, 15.07], [1.25, 5.92, 15.62], [3.68, 4.25, 16.2], [-1.21, 2.68, 16.77], [-1.18, 5.6, 17.33], [1.25, 3.97, 17.89], [1.26, 6.92, 18.46], [3.7, 5.29, 19.02], [-1.18, 3.67, 19.61], [1.25, 2.04, 20.13], [1.27, 4.98, 20.72], [1.25, 7.93, 21.27], [3.72, 6.29, 21.84], [-1.17, 4.68, 22.42], [1.26, 3.04, 22.94], [1.29, 5.98, 23.53], [8.53, 6.08, 2.15], [8.51, 3.15, 2.71], [6.09, 4.8, 3.25], [10.97, 6.43, 3.84], [10.95, 3.5, 4.41], [8.52, 5.14, 4.97], [8.51, 2.21, 5.53], [6.08, 3.84, 6.08], [10.96, 5.48, 6.66], [8.52, 7.12, 7.2], [8.51, 4.18, 7.78], [8.52, 1.25, 8.34], [6.06, 2.9, 8.91], [10.94, 4.53, 9.49], [8.53, 6.17, 9.99], [8.48, 3.24, 10.65], [6.06, 4.84, 11.16], [11.01, 6.5, 11.61], [10.86, 3.58, 12.47], [8.41, 5.23, 12.81], [11.01, 6.31, 14.08], [6.05, 4.55, 14.46], [8.59, 3.0, 15.11], [8.61, 5.93, 15.67], [11.01, 4.29, 16.16], [6.12, 2.66, 16.78], [6.14, 5.59, 17.36], [8.59, 3.98, 17.9], [8.6, 6.92, 18.48], [11.04, 5.29, 19.02], [6.15, 3.66, 19.61], [8.58, 2.04, 20.13], [8.6, 4.98, 20.72], [8.59, 7.93, 21.28], [11.05, 6.29, 21.85], [6.16, 4.68, 22.42], [8.59, 3.04, 22.94], [8.62, 5.98, 23.53], [6.09, 10.65, 2.14], [6.07, 7.72, 2.71], [3.65, 9.38, 3.25], [8.53, 11.0, 3.84], [8.51, 8.07, 4.4], [6.07, 9.72, 4.96], [6.07, 6.78, 5.53], [3.62, 8.41, 6.08], [8.51, 10.05, 6.66], [6.07, 11.69, 7.2], [6.07, 8.76, 7.77], [6.08, 5.82, 8.32], [3.61, 7.46, 8.9], [8.51, 9.11, 9.48], [6.06, 10.75, 10.0], [6.04, 7.85, 10.53], [3.58, 9.45, 11.15], [8.54, 11.09, 11.63], [8.45, 8.22, 12.35], [5.98, 6.89, 12.98], [8.48, 10.71, 14.17], [3.6, 9.18, 14.44], [6.19, 7.55, 15.29], [6.13, 10.47, 15.62], [8.58, 8.84, 16.21], [3.67, 7.24, 16.78], [3.7, 10.18, 17.34], [6.14, 8.54, 17.92], [6.14, 11.48, 18.46], [8.59, 9.86, 19.02], [3.7, 8.24, 19.6], [6.14, 6.61, 20.14], [6.15, 9.55, 20.72], [6.14, 12.5, 21.27], [8.6, 10.86, 21.84], [3.72, 9.25, 22.42], [6.15, 7.61, 22.94], [6.18, 10.55, 23.53], [3.52, 0.64, 12.77], [3.5, 3.61, 12.44]], "top_of_the_easiest_route_A": [[2.5, 2.85, 1.23], [0.11, 4.41, 1.47], [0.14, 4.35, 24.16], [2.49, 2.67, 24.47], [2.75, 5.68, 25.68], [2.63, 8.56, 25.68], [9.83, 2.85, 1.23], [7.44, 4.41, 1.47], [7.47, 4.35, 24.16], [9.82, 2.67, 24.47], [10.08, 5.68, 25.68], [9.96, 8.56, 25.68], [7.38, 7.42, 1.23], [5.0, 8.98, 1.47], [5.02, 8.92, 24.16], [7.38, 7.24, 24.47], [7.64, 10.25, 25.68], [7.51, 13.14, 25.68], [-1.25, 2.78, 1.19], [3.69, 4.46, 1.52], [3.72, 4.38, 24.13], [-1.21, 2.72, 24.5], [-1.03, 5.62, 25.43], [1.4, 4.03, 25.71], [6.08, 2.78, 1.19], [11.02, 4.46, 1.52], [11.05, 4.38, 24.13], [6.12, 2.72, 24.5], [6.3, 5.62, 25.43], [8.72, 4.03, 25.71], [3.64, 7.35, 1.19], [8.58, 9.03, 1.52], [8.61, 8.95, 24.13], [3.68, 7.29, 24.5], [3.85, 10.19, 25.43], [6.28, 8.6, 25.71], [-0.12, 1.53, 2.18], [2.42, 7.71, 2.73], [2.38, 4.82, 3.22], [-0.07, 6.41, 3.86], [-0.03, 3.49, 4.35], [-0.04, 0.53, 4.96], [2.41, 6.73, 5.53], [2.42, 3.8, 6.07], [-0.06, 5.44, 6.64], [-0.05, 2.51, 7.17], [2.39, 8.72, 7.75], [2.39, 5.77, 8.31], [2.39, 2.85, 8.91], [-0.1, 4.46, 9.45], [-0.1, 1.52, 9.93], [2.43, 7.68, 10.61], [2.35, 4.85, 11.23], [-0.05, 6.51, 11.48], [-0.08, 3.52, 12.2], [-0.16, 0.58, 12.67], [-0.08, 6.19, 14.14], [2.33, 4.76, 14.38], [2.57, 7.64, 15.1], [0.04, 1.33, 15.73], [0.06, 4.28, 16.14], [2.53, 2.73, 16.82], [2.49, 5.63, 17.3], [2.49, 8.59, 17.96], [0.02, 2.41, 18.46], [0.03, 5.34, 19.02], [2.5, 3.71, 19.63], [2.49, 6.63, 20.13], [0.06, 0.44, 20.74], [0.06, 3.36, 21.3], [0.03, 6.3, 21.81], [2.49, 4.73, 22.46], [2.48, 7.62, 22.93], [0.02, 1.45, 23.62], [7.21, 1.53, 2.18], [9.75, 7.71, 2.73], [9.71, 4.82, 3.22], [7.26, 6.41, 3.86], [7.3, 3.49, 4.35], [7.29, 0.53, 4.97], [9.74, 6.74, 5.52], [9.74, 3.8, 6.06], [7.27, 5.43, 6.66], [7.28, 2.5, 7.17], [9.71, 8.7, 7.77], [9.69, 5.79, 8.32], [9.74, 2.86, 8.8], [7.24, 4.42, 9.51], [7.26, 1.52, 9.98], [9.68, 7.72, 10.66], [9.62, 4.8, 11.16], [7.26, 6.47, 11.58], [7.0, 3.46, 12.79], [7.15, 0.57, 12.78], [7.25, 6.31, 14.11], [9.49, 4.66, 14.42], [9.82, 7.7, 15.18], [7.35, 1.43, 15.67], [7.36, 4.33, 16.2], [9.87, 2.72, 16.83], [9.8, 5.65, 17.3], [9.84, 8.6, 17.91], [7.36, 2.4, 18.48], [7.36, 5.34, 19.04], [9.83, 3.71, 19.62], [9.82, 6.64, 20.13], [7.38, 0.44, 20.73], [7.4, 3.36, 21.3], [7.36, 6.3, 21.81], [9.82, 4.74, 22.46], [9.82, 7.62, 22.93], [7.36, 1.45, 23.62], [4.77, 6.1, 2.18], [7.3, 12.28, 2.74], [7.26, 9.39, 3.23], [4.82, 10.98, 3.87], [4.86, 8.06, 4.35], [4.84, 5.1, 4.98], [7.3, 11.31, 5.53], [7.3, 8.38, 6.08], [4.82, 10.01, 6.67], [4.84, 7.08, 7.17], [7.27, 13.28, 7.78], [7.26, 10.36, 8.37], [7.29, 7.41, 8.87], [4.86, 9.0, 9.51], [4.85, 6.09, 9.99], [7.3, 12.27, 10.71], [7.17, 9.38, 11.28], [4.8, 11.07, 11.6], [4.6, 7.97, 12.8], [4.72, 5.16, 12.79], [4.82, 10.77, 14.18], [7.23, 9.31, 14.34], [7.46, 12.17, 15.12], [4.92, 5.98, 15.66], [5.03, 8.85, 16.21], [7.4, 7.28, 16.8], [7.4, 10.2, 17.3], [7.38, 13.18, 17.92], [4.93, 6.96, 18.5], [4.91, 9.91, 19.04], [7.38, 8.28, 19.61], [7.38, 11.21, 20.13], [4.94, 5.0, 20.72], [4.95, 7.94, 21.3], [4.92, 10.87, 21.81], [7.38, 9.3, 22.47], [7.37, 12.19, 22.92], [4.92, 6.02, 23.63], [1.2, 6.07, 2.14], [1.18, 3.14, 2.71], [-1.24, 4.79, 3.24], [3.64, 6.41, 3.83], [3.62, 3.48, 4.4], [1.18, 5.11, 4.95], [1.17, 2.18, 5.52], [-1.27, 3.81, 6.07], [3.62, 5.43, 6.64], [1.18, 7.07, 7.17], [1.17, 4.13, 7.76], [1.18, 1.2, 8.32], [-1.3, 2.84, 8.89], [3.61, 4.46, 9.48], [1.18, 6.08, 9.94], [1.12, 3.2, 10.55], [-1.34, 4.81, 11.15], [3.67, 6.44, 11.58], [3.51, 3.56, 12.41], [1.08, 5.2, 12.78], [3.71, 6.36, 14.08], [-1.26, 4.61, 14.41], [1.35, 3.07, 15.25], [1.27, 5.99, 15.64], [3.7, 4.35, 16.18], [-1.19, 2.71, 16.76], [-1.17, 5.65, 17.34], [1.27, 4.02, 17.91], [1.27, 6.95, 18.49], [3.71, 5.33, 19.03], [-1.17, 3.71, 19.61], [1.26, 2.07, 20.14], [1.27, 5.01, 20.72], [1.26, 7.95, 21.28], [3.72, 6.31, 21.85], [-1.16, 4.69, 22.42], [1.27, 3.05, 22.94], [1.3, 5.99, 23.54], [8.53, 6.07, 2.14], [8.51, 3.14, 2.71], [6.08, 4.79, 3.24], [10.97, 6.41, 3.84], [10.95, 3.48, 4.39], [8.51, 5.11, 4.95], [8.5, 2.18, 5.52], [6.06, 3.8, 6.08], [10.94, 5.44, 6.65], [8.49, 7.08, 7.18], [8.48, 4.14, 7.76], [8.49, 1.2, 8.3], [6.03, 2.84, 8.9], [10.92, 4.47, 9.4], [8.48, 6.1, 9.99], [8.46, 3.16, 10.55], [6.04, 4.77, 11.22], [10.9, 6.4, 11.63], [10.84, 3.48, 11.88], [8.38, 5.07, 12.82], [11.19, 4.12, 13.99], [6.08, 4.68, 14.41], [8.57, 3.04, 15.1], [8.58, 6.0, 15.63], [11.03, 4.33, 16.38], [6.14, 2.73, 16.78], [6.15, 5.66, 17.35], [8.59, 4.02, 17.91], [8.6, 6.96, 18.48], [11.04, 5.34, 19.04], [6.16, 3.7, 19.61], [8.59, 2.07, 20.14], [8.6, 5.01, 20.73], [8.59, 7.95, 21.28], [11.05, 6.31, 21.85], [6.16, 4.69, 22.43], [8.6, 3.05, 22.94], [8.62, 5.99, 23.53], [6.08, 10.64, 2.14], [6.06, 7.71, 2.71], [3.65, 9.36, 3.24], [8.52, 10.98, 3.84], [8.5, 8.05, 4.4], [6.06, 9.69, 4.96], [6.06, 6.74, 5.52], [3.63, 8.38, 6.06], [8.5, 10.01, 6.66], [6.06, 11.64, 7.21], [6.05, 8.71, 7.78], [6.06, 5.77, 8.32], [3.63, 7.4, 8.86], [8.47, 9.03, 9.49], [6.05, 10.67, 10.02], [6.04, 7.74, 10.61], [3.6, 9.32, 11.16], [8.53, 11.0, 11.6], [8.36, 8.1, 12.51], [5.92, 9.71, 12.83], [8.59, 10.92, 14.07], [3.82, 9.18, 14.56], [6.16, 7.63, 15.08], [6.18, 10.56, 15.68], [8.59, 8.9, 16.18], [3.72, 7.29, 16.81], [3.7, 10.22, 17.34], [6.16, 8.59, 17.93], [6.18, 11.53, 18.48], [8.61, 9.9, 19.03], [3.72, 8.27, 19.62], [6.16, 6.64, 20.16], [6.16, 9.58, 20.73], [6.15, 12.52, 21.28], [8.61, 10.88, 21.85], [3.72, 9.26, 22.43], [6.16, 7.62, 22.95], [6.18, 10.56, 23.54], [0.93, 2.19, 13.02]]}, "run_times": ["search for forms and paths on the learned potential PET-MAD, 2 runs (129 to 265 atoms): 46 to 13,101 s each on 16 vCPUs (AMD EPYC, Intel Xeon).", "r²SCAN relaxations of forms, paths and saddles in the DFT code, 25 runs (265 atoms): 336 to 13,730 s each on 16 vCPUs (AMD EPYC, AMD EPYC 9755, Intel Xeon, Intel Xeon 6975P-C, Intel Xeon Platinum 8259CL, Intel Xeon Platinum 8375C, Intel Xeon Platinum 8488C).", "search for forms and paths on the learned potential PET-MAD, 15 runs (129 to 265 atoms): 2 to 2,817 s each on 8 vCPUs (AMD EPYC, Intel Xeon).", "r²SCAN single point, with a search for lower electronic states, in the DFT code, 17 runs (129 to 265 atoms): 29 to 206 s each on one H100.", "PBEsol stresses of the perfect crystal, for its lattice, in the DFT code (2 atoms): 5 s on 16 vCPUs (AMD EPYC).", "PBEsol single point, with a search for lower electronic states, in the DFT code, 6 runs (129 to 265 atoms): 19 to 39 s each on one H100.", "RPBE stresses of the perfect crystal, for its lattice, in the DFT code (2 atoms): 5 s on 16 vCPUs (AMD EPYC).", "RPBE single point, with a search for lower electronic states, in the DFT code, 6 runs (129 to 265 atoms): 18 to 40 s each on one H100.", "r²SCAN relaxations of forms, paths and saddles in the DFT code, 9 runs (129 atoms): 230 to 3,890 s each on 8 vCPUs (Intel Xeon).", "r²SCAN relaxations of forms, paths and saddles in the DFT code, 5 runs (129 atoms): 23 to 41 s each on one H100.", "force constants on the learned potential PET-MAD, from which DFT's optimiser starts, 2 runs (129 atoms): 42 to 43 s each on 8 vCPUs (AMD EPYC 9755).", "r²SCAN single point, with a search for lower electronic states, in the DFT code (128 atoms): 316 s on 16 vCPUs (AMD EPYC).", "PBEsol single point, with a search for lower electronic states, in the DFT code (128 atoms): 151 s on 16 vCPUs (AMD EPYC).", "RPBE single point, with a search for lower electronic states, in the DFT code (128 atoms): 141 s on 16 vCPUs (AMD EPYC)."]}